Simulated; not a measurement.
{"formula": "Sc2Mg3Al3", "space_group": "Pm", "property": "plasma frequency and Fermi velocity", "method": {"name": "r²SCAN", "program": "The DFT code and BoltzTraP2 26.3.1", "known_error": "In our tests on 28 metals, its plasma frequencies missed the measured ones by 13% in the median and were mostly too high, most of all in the magnets Fe and FeSn, at 1.7 and 2.6 times the measured."}, "notes": ["BoltzTraP2 interpolated the bands from 952 irreducible k-points. The sums over the Fermi surface are at 300 K, without spin–orbit coupling. The plasma frequency is Drude's, unscreened. All electrons are taken to have one mean free path λ, which isn't calculated. Correlations that make electrons heavier are left out."], "values": {"plasma_frequency_eV": 3.91, "rms_fermi_velocity_1e5_m_per_s": 4.78, "resistivity_times_mean_free_path_1e-16_ohm_m2": 17.0, "lowest_plasma_frequency_eV": 3.31, "highest_plasma_frequency_eV": 4.25, "resistivity_times_mean_free_path_along_best_axis_1e-16_ohm_m2": 12.2, "resistivity_times_mean_free_path_along_worst_axis_1e-16_ohm_m2": 25.3}, "structure": {"cell": {"a": 5.978, "b": 4.84, "c": 6.096, "beta": 117.8}, "sites": [["Sc", "1a", 0, 0, 0], ["Sc", "1b", 0.3314, 0.5, 0.7031], ["Mg", "1a", 0.4964, 0, 0.5067], ["Mg", "1a", 0.9884, 0, 0.5032], ["Mg", "1b", 0.8267, 0.5, 0.1885], ["Al", "1a", 0.5028, 0, 0.0188], ["Al", "1b", 0.3341, 0.5, 0.2005], ["Al", "1b", 0.8199, 0.5, 0.6767]], "relaxed_in": "r²SCAN", "starting_structure": "a calculated one from the Open Quantum Materials Database"}, "ground_state": {"method": "r²SCAN", "program": "dft", "energy_above_hull_meV_per_atom": 77, "magnetic_order": "none"}, "notes_on_the_results": {"notes": ["The plasma frequency is 4.25 eV along b, 4.11 at 13° from a and 3.31 at 13° from the normal to the ab plane, with a root mean square of 3.91. On their own k-mesh, these sums have 0.50 states per eV and atom at the Fermi level.", "The resistivity times λ is 12.2 × 10⁻¹⁶ Ω m² along b, 18.3 at 6° from a and 25.3 at 6° from the normal to the ab plane, with a harmonic mean of 17.0."]}, "run_times": {"this_property": ["r²SCAN single point with band energies, 5 runs (8 atoms, 288 k-points): from 8 s (bands at 148 k-points) to 22 s (bands at 952 k-points) on 16 vCPUs (AMD EPYC), summing to 75 s.", "BoltzTraP2, band interpolation and Boltzmann transport, 3 runs (8 atoms, 5 bands): from 5 s (148 irreducible k-points) to 8 s (952 irreducible k-points) on 4 vCPUs (AMD EPYC), summing to 19 s.", "Together these used 21 vCPU-minutes."]}}